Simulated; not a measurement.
{"formula": "AgSn", "space_group": "P6_3/mmc", "property": "optical response and colour of a metal", "method": {"name": "r²SCAN", "program": "dft", "known_error": "In our tests on 21 metals, its reflectance near 633 nm missed the measured one by 4 percentage points in the median, but by 19 to 28 in copper, TiN and AuAl₂, and in an earlier test by 38 in VN."}, "notes": ["The spectrum is that of independent particles, without local fields or spin–orbit coupling. The free electrons' damping isn't calculated, but taken as 0.1 eV. The transitions between bands are smeared by 0.1 eV, and their lifetimes, which would smooth peaks and dips, are left out.", "A reflectance is a flat surface's at normal incidence, and the colour is that of its mirror reflection in daylight. They and ε are means over polarisations. The film is free-standing and has that mean ε, and the sunlight is AM1.5G. The sphere is far smaller than the wavelength, and a value for a range is a mean over photon energy.", "r²SCAN puts the filled d bands of Ag too high, so any transitions from them begin too low, in a true metal by some tenths of an eV.", "The lowest plasmon is taken as the first energy at which ε₁ rises through zero with an ε₂ under 2, or under 5 if that zero is sharp. The strongest peak of energy loss can lie far higher.", "The remaining notes are on the crystal's structure and ground state.", "r²SCAN puts grey tin, the reference for Sn, about 0.1 eV per atom too far below white tin, the metal (against the real difference in Mehl et al., arXiv:2010.07168). So a metal's formation energy can be about 0.1 eV too high for each Sn atom, as our fit to measured intermetallics also finds, with a wide scatter. That changes its energy above the hull only where elemental Sn is a competing phase."], "values": {"unscreened_plasma_energy_of_free_electrons_eV": 7.76, "least_unscreened_plasma_energy_over_polarisations_eV": 7.16, "polarisation_of_plasmon_and_onset": "across c", "lowest_plasmon_eV": 5.24, "interband_onset_eV": null, "reflectance_percent": {"450 nm": 81, "550 nm": 85, "633 nm": 85, "650 nm": 85}, "permittivity_at_633_nm": {"ε1": -30, "ε2": 16}, "interband_ε2": {"0.5 eV": 37, "0.75 eV": 54, "1 eV": 53, "1.25 eV": 54, "1.5 eV": 33, "2 eV": 14, "3 eV": 4.7, "5 eV": 2.6}, "plasmonic_quality_−ε1/ε2_at_633_nm": 1.9, "colour_CIELAB": {"L*": 94, "a*": -1, "b*": 3, "C*": 3}, "sunlight_absorbed_by_an_opaque_piece_percent": 17, "daylight_through_a_10_nm_film_percent": 22, "width_of_hyperbolic_range_eV": 0.0, "absorption_of_a_small_sphere_in_water_um2_per_um3": {"400 to 700 nm": 9.5, "700 to 1350 nm": 1.9}, "mean_interband_ε2_from_800_to_2500_nm": 49}, "structure": {"cell": {"a": 4.376, "c": 5.577}, "sites": [["Ag", "2a", 0, 0, 0], ["Sn", "2c", "1/3", "2/3", 0.25]], "relaxed_in": "r²SCAN", "starting_structure": "a calculated one from the Alexandria database"}, "ground_state": {"method": "r²SCAN", "program": "dft", "energy_above_hull_meV_per_atom": 99, "magnetic_order": "none"}, "notes_on_the_results": {"notes": ["The free electrons' plasma energy is 7.76 eV (8.1 across c and 7.2 along c). The plasmon is given for light polarised across c, where the crystal conducts best. With the transitions between bands, the lowest plasmon lies at 5.24 eV, where that polarisation's ε₁ rises through zero and ε₂, with the free electrons' part, is 3.0. With such a loss a zero counts only if its width is under a fifth of its energy, and this one's width is 1.00 eV. By axis, the lowest plasmons are: 5.24 eV across c and none under 8 eV along c.", "Up to 8 eV, the mean ε₂ of the transitions between bands has local peaks of 57 at 0.9 eV and 5.1 at 5.5 eV. For light polarised across c, the ε₂ of the transitions between bands is already over 1 at 0.3 eV, the lowest energy that is looked at, so no onset is given. A clear window, in which it stays under 1 just above the plasmon, is looked for only where the plasmon lies under 5 eV.", "At 633 nm, depending on the polarisation, it reflects 87% across c and 82% along c, a contrast of 4 points by the unrounded values.", "Between 0.5 and 5 eV, a small sphere of it in water absorbs with its most prominent peak at 4.28 eV, where its cross-section for each volume is 165 μm² per μm³ and ε is −3.5 + 2.6i. The sphere's plasmon needs ε₁ near −3.5 and a small ε₂.", "From 5.25 eV to 5.38 eV, ε₁ is negative for one polarisation and positive for another. But to count as hyperbolic it has to be larger in size than ε₂ in both, and no such range is 0.05 eV wide. Within that stretch it comes nearest at 5.32 eV, where ε is 0.32 + 3.9i across c and −1.2 + 4.1i along c."]}, "run_times": {"this_property": ["r²SCAN single point with independent-particle optics (4 atoms, 800 k-points, 61 bands, k·p interpolation between the k-points): 30 s on 4 vCPUs (AMD EPYC)."]}}